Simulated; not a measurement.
{"formula": "Zr5Ru4Ga", "space_group": "P4/mmm", "property": "Mössbauer parameters", "of": {"nucleus": "99Ru"}, "method": {"name": "r²SCAN", "program": "dft", "known_error": "In our tests its isomer shifts missed 11 measured ones by 0.06 mm/s on average, of a range of 1.9."}, "notes": ["The parameters are for atoms at rest. Velocities are for the γ ray of 89.4 keV. The coupling is eQVzz, for the excited level's tabulated quadrupole moment Q of +231 mb (Stone, IAEA, INDC(NDS)-0833, 2021). A site's number counts its element's sites in the structure's order.", "The isomer shift is against Ru metal, from the density at the nucleus by a straight line that is fitted to the measured shifts of 11 sites. Four of those are complex ions, which we calculated in salts of our own choice. We haven't compared this nucleus's calculated couplings with measured ones."], "values": {"sites": {"Ru1": {"isomer_shift_mm_per_s": -0.06, "quadrupole_coupling_mm_per_s": 0.0, "Vzz_1e21_V_per_m2": -0.059, "asymmetry": 0, "Vzz_axis": "along c"}, "Ru2": {"isomer_shift_mm_per_s": -0.03, "quadrupole_coupling_mm_per_s": 0.07, "Vzz_1e21_V_per_m2": 0.88, "asymmetry": 0, "Vzz_axis": "along c"}}, "mean_isomer_shift_mm_per_s": -0.04}, "structure": {"cell": {"a": 3.268, "c": 16.481}, "sites": [["Zr", "1a", 0, 0, 0], ["Zr", "2g", 0, 0, 0.1969], ["Zr", "2g", 0, 0, 0.3924], ["Ru", "2h", 0.5, 0.5, 0.0983], ["Ru", "2h", 0.5, 0.5, 0.2955], ["Ga", "1d", 0.5, 0.5, 0.5]], "relaxed_in": "r²SCAN", "starting_structure": "a calculated one from the Alexandria database"}, "ground_state": {"method": "r²SCAN", "program": "dft", "energy_above_hull_meV_per_atom": 65, "magnetic_order": "none"}, "notes_on_the_results": {"notes": ["By Löwdin's projections, Ru1's d orbitals hold 7.44 electrons, and dxy + dx²−y² − (dxz + dyz)/2 − dz² is −0.01, with z along the axis of Vzz; Ru2's d orbitals hold 7.40 electrons, and dxy + dx²−y² − (dxz + dyz)/2 − dz² is −0.03, with z along the axis of Vzz. These counts move charge from anions to cations, so they compare only between sites with like neighbours, and to about 0.03 electron. A positive imbalance makes Vzz more positive, but uneven p orbitals, which aren't counted, often outweigh it."]}, "run_times": {"this_property": ["r²SCAN single point with electric field gradients, 2 runs (10 atoms): 11 s (1,176 k-points) and 19 s (2,352 k-points) on 16 vCPUs (AMD EPYC).", "r²SCAN single point (10 atoms, 484 k-points): 23 s on 4 vCPUs (AMD EPYC).", "Together these used 9.5 vCPU-minutes."]}}